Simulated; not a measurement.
{"formula": "Fe2NiGa", "space_group": "I4/mmm", "property": "optical response and colour of a metal", "method": {"name": "r²SCAN", "program": "dft", "known_error": "In our tests on 21 metals, its reflectance near 633 nm missed the measured one by 4 percentage points in the median, but by 19 to 28 in copper, TiN and AuAl₂, and in an earlier test by 38 in VN."}, "notes": ["The spectrum is that of independent particles, without local fields or spin–orbit coupling. The free electrons' damping isn't calculated, but taken as 0.1 eV. The transitions between bands are smeared by 0.1 eV, and their lifetimes, which would smooth peaks and dips, are left out.", "A reflectance is a flat surface's at normal incidence, and the colour is that of its mirror reflection in daylight. They and ε are means over polarisations. The film is free-standing and has that mean ε, and the sunlight is AM1.5G. The sphere is far smaller than the wavelength, and a value for a range is a mean over photon energy. The dip is the lowest clear local minimum from 390 to 750 nm, and its place is only rough.", "These are the figures of the magnetic order that is given, and can change much with that order. The plasma energy and colour can be far off if the moments are false.", "The lowest plasmon is taken as the first energy at which ε₁ rises through zero with an ε₂ under 2, or under 5 if that zero is sharp. The strongest peak of energy loss can lie far higher. Over 8 eV ε₁ often grazes zero, so the plasmon can be many eV wide, and another zero could have counted. Its energy hasn't been tested against measurement.", "The remaining notes are on the crystal's structure and ground state.", "r²SCAN puts the magnetic metals Cr, Fe and Co too low in energy beside many of their compounds, so one that has been made can seem unstable, most of all where that element is among its competing phases.", "r²SCAN can give a metal moments that are too large, or that the real one lacks, and can choose the wrong order."], "caution": "The crystal's structure or ground state is in some doubt; see the notes after the results.", "values": {"unscreened_plasma_energy_of_free_electrons_eV": 6.11, "least_unscreened_plasma_energy_over_polarisations_eV": 6.0, "polarisation_of_plasmon_and_onset": "none, as they are those of the mean ε", "lowest_plasmon_eV": 17.85, "interband_onset_eV": null, "reflectance_percent": {"450 nm": 50, "550 nm": 56, "633 nm": 60, "650 nm": 61}, "permittivity_at_633_nm": {"ε1": -6.8, "ε2": 17}, "dip_in_reflectance": {"wavelength_nm": 390, "reflectance_percent": 44}, "interband_ε2": {"0.5 eV": 44, "0.75 eV": 26, "1 eV": 32, "1.25 eV": 27, "1.5 eV": 21, "2 eV": 17, "3 eV": 10, "5 eV": 6.7}, "plasmonic_quality_−ε1/ε2_at_633_nm": 0.39, "colour_CIELAB": {"L*": 80, "a*": 1, "b*": 6, "C*": 6}, "sunlight_absorbed_by_an_opaque_piece_percent": 36, "daylight_through_a_10_nm_film_percent": 28, "width_of_hyperbolic_range_eV": 0.0, "absorption_of_a_small_sphere_in_water_um2_per_um3": {"400 to 700 nm": 20, "700 to 1350 nm": 5.1}, "mean_interband_ε2_from_800_to_2500_nm": 28}, "structure": {"cell": {"a": 3.521, "c": 7.674}, "sites": [["Fe", "4d", 0, 0.5, 0.25], ["Ni", "2a", 0, 0, 0], ["Ga", "2b", 0, 0, 0.5]], "relaxed_in": "r²SCAN", "starting_structure": "a calculated one from the Alexandria database"}, "ground_state": {"method": "r²SCAN", "program": "dft", "energy_above_hull_meV_per_atom": 66, "magnetic_order": "ferromagnetic"}, "notes_on_the_results": {"notes": ["The free electrons' plasma energy is 6.11 eV (6.0 across c and 6.3 along c). The mean ε₁ first rises through zero at 5.42 eV, but with an ε₂ of 6.4 that is too damped to count as a plasmon. The lowest zero that is sharp, or has little loss, is the plasmon at 17.85 eV.", "The mean ε₂ of the transitions between bands is already over 1 at 0.3 eV, the lowest energy that is looked at, so no onset is given. A clear window, in which it stays under 1 just above the plasmon, is looked for only where the plasmon lies under 5 eV.", "At 633 nm, depending on the polarisation, it reflects 61% across c and 59% along c, a contrast of 3 points by the unrounded values.", "The absorption of a small sphere of it in water has no strong, clear peak between 0.5 and 5 eV, but rises to 64 μm² per μm³ by 5 eV. The sphere's plasmon needs ε₁ near −3.5 and a small ε₂.", "From 4.82 eV to 6.03 eV, ε₁ is negative for one polarisation and positive for another, and that is the widest of several such stretches. But to count as hyperbolic it has to be larger in size than ε₂ in both, and no such range is 0.05 eV wide. Within that stretch it comes nearest at 5.34 eV, where ε is −0.76 + 6.7i across c and 0.68 + 6.0i along c.", "The remaining notes are on the crystal's structure and ground state.", "Another structure of this formula, one from OQMD in space group F-43m, lies 38 meV per atom below the crystal."]}, "run_times": {"this_property": ["r²SCAN single point with independent-particle optics (4 atoms, 4,800 k-points, 68 bands, k·p interpolation between the k-points, spin-polarised): 3.9 min on 4 vCPUs (Intel Xeon)."]}}